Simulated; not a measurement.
{"formula": "Rh4ZnSi2", "space_group": "P4/mmm", "property": "electric field gradients and quadrupole couplings", "method": {"name": "r²SCAN", "program": "dft", "known_error": "In our tests on 74 crystals, 83 quadrupole couplings of various elements lay typically 10% from the measured ones, and within 25% four times in five, though small ones can be far off."}, "notes": ["The gradients are for atoms at rest. Vzz is the tensor's principal value of largest size. A coupling is the size of eQVzz/h, for the isotope's tabulated quadrupole moment Q (Stone, IAEA, INDC(NDS)-0833, 2021). A site's number counts its element's sites in the structure's order."], "caution": "Some of these results are doubtful; see the notes after them.", "values": {"sites": {"Rh": {"Vzz_1e21_V_per_m2": 1.34, "asymmetry": 0.73}, "Zn": {"Vzz_1e21_V_per_m2": 0.52, "asymmetry": 0.0, "Vzz_axis": "along c", "isotope": "67Zn", "quadrupole_coupling_size_MHz": 1.52, "highest_NQR_line_MHz": 0.457}, "Si1": {"Vzz_1e21_V_per_m2": 1.24, "asymmetry": 0.0}, "Si2": {"Vzz_1e21_V_per_m2": -1.03, "asymmetry": 0.0}}}, "structure": {"cell": {"a": 4.059, "c": 5.734}, "sites": [["Rh", "4i", 0, 0.5, 0.2577], ["Zn", "1a", 0, 0, 0], ["Si", "1b", 0, 0, 0.5], ["Si", "1c", 0.5, 0.5, 0]], "relaxed_in": "r²SCAN", "starting_structure": "a calculated one from the Alexandria database"}, "ground_state": {"method": "r²SCAN", "program": "dft", "energy_above_hull_meV_per_atom": 9, "magnetic_order": "none"}, "notes_on_the_results": {"notes": ["At Rh, Si1 and Si2, a coarser mesh of k-points may change the gradient by up to a quarter, or by 0.04 × 10²¹ V/m² where it is small."]}, "run_times": {"this_property": ["r²SCAN single point with electric field gradients (7 atoms, 3,920 k-points): 12 s on 16 vCPUs (AMD EPYC).", "r²SCAN single point with electric field gradients (7 atoms, 1,936 k-points): 14 s on 4 vCPUs (AMD EPYC).", "Together these used 4.1 vCPU-minutes."]}}